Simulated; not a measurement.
{"formula": "Zr6CoIn2", "space_group": "P-62m", "property": "plasma frequency and Fermi velocity", "method": {"name": "r²SCAN", "program": "The DFT code and BoltzTraP2 26.3.1", "known_error": "In our tests on 28 metals, its plasma frequencies missed the measured ones by 13% in the median and were mostly too high, most of all in the magnets Fe and FeSn, at 1.7 and 2.6 times the measured."}, "notes": ["BoltzTraP2 interpolated the bands from 100 irreducible k-points. The sums over the Fermi surface are at 300 K, without spin–orbit coupling. The plasma frequency is Drude's, unscreened. All electrons are taken to have one mean free path λ, which isn't calculated. Correlations that make electrons heavier are left out.", "These are the figures of the magnetic order that is given, and can change much with that order.", "The remaining notes are on the crystal's structure and ground state.", "r²SCAN puts the magnetic metals Cr, Fe and Co too low in energy beside many of their compounds, so one that has been made can seem unstable, most of all where that element is among its competing phases."], "caution": "The crystal's structure or ground state is in some doubt; see the notes after the results.", "structure": {"cell": {"a": 8.125, "c": 3.394}, "sites": [["Zr", "3f", 0.3897, 0, 0], ["Zr", "3g", 0.7608, 0, 0.5], ["Co", "1a", 0, 0, 0], ["In", "2d", "1/3", "2/3", 0.5]], "relaxed_in": "r²SCAN", "starting_structure": "a calculated one from the Materials Cloud three-dimensional crystals database, as copied in the data set Massive Atomic Diversity"}, "values": {"plasma_frequency_eV": 3.31, "rms_fermi_velocity_1e5_m_per_s": 3.3, "resistivity_times_mean_free_path_1e-16_ohm_m2": 16.5, "lowest_plasma_frequency_eV": 1.76, "highest_plasma_frequency_eV": 5.17, "resistivity_times_mean_free_path_along_best_axis_1e-16_ohm_m2": 7.56, "resistivity_times_mean_free_path_along_worst_axis_1e-16_ohm_m2": 40.6, "spin_polarisation_of_current_percent": 31}, "ground_state": {"method": "r²SCAN", "program": "dft", "energy_above_hull_meV_per_atom": 23, "magnetic_order": "ferromagnetic"}, "notes_on_the_results": {"notes": ["The plasma frequency is 1.76 eV in the ab plane and 5.17 along c, with a root mean square of 3.31.", "The resistivity times λ is 40.6 × 10⁻¹⁶ Ω m² in the ab plane and 7.56 along c, with a harmonic mean of 16.5.", "The mean plasma frequency is 2.67 eV for the majority spin and 1.95 eV for the minority spin, which add in squares. In these sums the two spins have 0.39 and 0.45 states per eV and atom, with root-mean-square velocities of 3.91 and 2.65 × 10⁵ m/s. With one relaxation time, the current's spin polarisation is 31%, in favour of the majority spin.", "The remaining notes are on the crystal's structure and ground state.", "DFT often gives a metal weak moments that the real one lacks, so this one's may not be real."]}, "run_times": {"this_property": ["r²SCAN single point with band energies, 3 runs (9 atoms, 576 k-points, spin-polarised): from 30 s (bands at 100 k-points) to 51 s (bands at 320 k-points) on 16 vCPUs (AMD EPYC), summing to 1.9 min.", "BoltzTraP2, band interpolation and Boltzmann transport, 2 runs (9 atoms): 5 s (19 bands, 56 irreducible k-points) and 6 s (20 bands, 100 irreducible k-points) on 4 vCPUs (Intel Xeon).", "Together these used 31 vCPU-minutes."]}}